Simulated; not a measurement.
{"formula": "PdTiO4", "space_group": "I4_1md", "property": "refractive index and optical absorption", "method": {"name": "r²SCAN by independent particles, moved to HSE06's gap, without excitons, local fields, phonons or spin–orbit coupling", "program": "dft", "known_error": "In our tests on 54 crystals with direct gaps over 1.2 eV, it missed the refractive index measured below the gap by 3% on average, while Abbe numbers were about a quarter too high, and absorption near the edge was often only half the measured."}, "notes": ["The onsets share the error of HSE06's gap. We have no test on such crystals, and in our tests on nine compounds of Pd, Pt or Ir without moments, none an oxide, fluoride or chloride, HSE06 missed the measured gap by 0.3 eV on average, either way.", "Coordinates of k are in the reciprocal axes of the conventional cell."], "caution": "Some of these results are doubtful; see the notes after them.", "values": {"refractive_index_at_long_wavelengths": 2.82, "electronic_permittivity": 7.96, "refractive_index_at_589_nm": 3.12, "refractive_index_at_589_nm_by_polarisation": {"across c": 3.05, "along c": 3.24}, "birefringence_at_long_wavelengths": 0.186, "birefringence_at_589_nm": 0.189, "abbe_number": null, "onset_of_direct_absorption_at_1_per_μm_eV": 2.56, "onset_above_band_gap_eV": 0.4, "onset_of_direct_absorption_at_10_per_μm_eV": 2.81, "direct_absorption_at_589_nm_per_μm": 0, "efficiency_of_an_ideal_solar_cell_0.5_μm_thick_by_direct_absorption_percent": 11.1}, "structure": {"cell": {"a": 6.477, "c": 6.044}, "sites": [["Pd", "4a", 0, 0, 0], ["Ti", "4a", 0, 0, 0.4919], ["O", "8b", 0, 0.305, 0.5038], ["O", "8b", 0, 0.306, 0.99]], "relaxed_in": "r²SCAN", "starting_structure": "a calculated one from the Alexandria database"}, "ground_state": {"method": "r²SCAN", "program": "dft", "energy_above_hull_meV_per_atom": 27, "magnetic_order": "none"}, "notes_on_the_results": {"notes": ["Every transition is moved up by 1.31 eV, which makes the least direct gap 2.18 eV, as in HSE06. The band gap in HSE06 is 2.16 eV, and without phonons nothing is absorbed between the two.", "The transition across r²SCAN's least direct gap, at a point near k = (0, 0, 0.78), is forbidden or nearly so: its Kane energy 2|p|²/m is under 0.01 eV. The first transition at that point whose mean Kane energy is 1 eV or more lies 2.37 eV higher.", "Direct absorption that is under 1 per μm, but can still matter in a thick piece, begins at the least direct gap of 2.18 eV.", "Some polarisation reaches 1 per μm at 2.51 eV, and at 2.65 eV all of them do, a spread of 0.13 eV. By axis, it is first reached at 2.51 eV across c and 2.65 eV along c.", "Up to 9 eV, the mean ε₂, smoothed by 0.1 eV, has a peak of 14 at 5.6 eV.", "The mean index rises by 0.3735 from 656 to 486 nm, for an Abbe number of 5.7, which doesn't count, since the crystal absorbs at or near those wavelengths.", "Sunlight (AM1.5G) offers 11.4 mA/cm² above the band gap of 2.16 eV, of which a film 500 nm thick on a mirror, with no reflection at its front, absorbs 6.5. With only the radiative loss of a perfect absorber with that gap, a film's efficiency would be 11.1%. That is as uncertain as the absorption near the edge.", "The shift exceeds the gap that it corrects, so the strength of the absorption near the edge is uncertain.", "The remaining notes are on the crystal's structure and ground state.", "In our tests on compounds of Rh, Ir, Pd, Pt or Au with oxygen or a halogen, so narrow a gap in r²SCAN was typically 45 to 65% narrower than HSE06's, which may itself be too wide."]}, "run_times": {"this_property": ["HSE06 single point with band energies (12 atoms, 5×5×5 k-mesh, bands at 7 k-points): 24 s on 16 vCPUs (AMD EPYC).", "r²SCAN single point with independent-particle optics (12 atoms, 256 k-points, 105 bands, k·p interpolation between the k-points): 2.1 min on 4 vCPUs (Intel Xeon).", "r²SCAN single point with independent-particle optics (12 atoms, 256 k-points, 1 k-point for the optics, 36 empty bands): 35 s on 4 vCPUs (Intel Xeon).", "Together these used 17 vCPU-minutes."]}}